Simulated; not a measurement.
{"formula": "Pd4Al3Ge", "space_group": "R3", "property": "electric field gradients and quadrupole couplings", "method": {"name": "r²SCAN", "program": "our DFT code", "known_error": "In our tests on 74 crystals, 83 quadrupole couplings of various elements lay typically 10% from the measured ones, and within 25% four times in five, though small ones can be far off."}, "notes": ["The gradients are for atoms at rest. Vzz is the tensor's principal value of largest size. A coupling is the size of eQVzz/h, for the isotope's tabulated quadrupole moment Q (Stone, IAEA, INDC(NDS)-0833, 2021). A site's number counts its element's sites in the structure's order."], "caution": "Some of these results are doubtful; see the notes after them.", "structure": {"cell": {"a": 6.923, "c": 8.427}, "sites": [["Pd", "3a", 0, 0, 0], ["Pd", "9b", 0.0302, 0.7673, 0.4711], ["Al", "9b", 0.1091, 0.401, 0.9031], ["Ge", "3a", 0, 0, 0.6979]], "relaxed_in": "r²SCAN", "starting_structure": "a calculated one from the Materials Project"}, "values": {"sites": {"Pd1": {"Vzz_1e21_V_per_m2": 1.32, "asymmetry": 0.0, "isotope": "105Pd", "quadrupole_coupling_size_MHz": 21.1, "highest_NQR_line_MHz": 6.33}, "Pd2": {"Vzz_1e21_V_per_m2": 1.13, "asymmetry": 0.5, "isotope": "105Pd", "quadrupole_coupling_size_MHz": 18.1, "highest_NQR_line_MHz": 5.19}, "Al": {"Vzz_1e21_V_per_m2": -1.64, "asymmetry": 0.31, "Vzz_axis": "at 14° to its shortest bond (to Pd)", "isotope": "27Al", "quadrupole_coupling_size_MHz": 5.82, "highest_NQR_line_MHz": 1.72}, "Ge": {"Vzz_1e21_V_per_m2": -5.43, "asymmetry": 0.0, "isotope": "73Ge", "quadrupole_coupling_size_MHz": 25.7, "highest_NQR_line_MHz": 4.29}}}, "ground_state": {"method": "r²SCAN", "program": "our DFT code", "energy_above_hull_meV_per_atom": 24, "magnetic_order": "none"}, "notes_on_the_results": {"notes": ["By Löwdin's projections, Al's p orbital along the axis of Vzz holds 0.81 electrons, and the two across it 0.70 each on average. These counts move charge from anions to cations, so they compare only between sites with like neighbours, and to about 0.03 electron. In our tests an imbalance of under 0.2 electron followed the gradient poorly.", "The gradient at Pd1 and Pd2 is what is left of large parts that cancel. In our repeats of gradients over 0.3 × 10²¹ V/m² that passed our other checks, our DFT code's and VASP's sizes differed by over a quarter at 3 of 36 sites of Pd and 12 of 55 of Pt.", "At Pd1, Pd2 and Ge, a coarser mesh of k-points may change the gradient by up to a quarter, or by 0.04 × 10²¹ V/m² where it is small."]}, "run_times": {"this_property": ["Our DFT code, r²SCAN single point with electric field gradients, 2 runs (8 atoms): 15 s (1,458 k-points) and 35 s (3,456 k-points) on 16 vCPUs (AMD EPYC).", "Our DFT code, r²SCAN single point (8 atoms, 686 k-points): 36 s on 4 vCPUs (AMD EPYC).", "Together these used 16 vCPU-minutes."]}}